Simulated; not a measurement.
{"formula": "RhCuAuIn", "space_group": "Pmmm", "property": "orbital make-up of the electronic states", "method": {"name": "r²SCAN, with Löwdin's projections of the states", "program": "our DFT code", "known_error": "In our tests on 61 crystals, our DFT code and VASP agreed within 0.05 eV on a centre and 1 point on a share nine times in ten, but another choice of orbitals often changes a share by 10 to 60% of itself, and typically moves a centre by 0.1 eV, or by 0.3 for an early metal's d and 0.7 for a metal's p."}, "notes": ["Our DFT code projects the states on free atoms' orbitals, made orthogonal by Löwdin's method, and our own script averages over energy, so counts and shares are approximate.", "A shell's centre is the mean energy of the middle 80% of its filled states, over all its element's atoms, and its marks are the means around their 10% and 90% points. Its count includes its share of the bonds, so a formally empty shell has one too.", "Energies are from the Fermi level, and states are counted down to −12 eV, or −17 for In 5s and In 5p. A shell may have gaps between its marks, so its centre is a mean and needn't be a level. Weight in a distant band can pull a mark far out, and the centre too.", "Densities of states are of both spins, and are converged to about 5%, except beside narrow peaks and in dips. Those at the Fermi level are averaged over about 0.1 eV, so beside a steep edge they take in its tail.", "The rest of the states lies in shells that aren't named, such as most elements' outer s, or in no orbital, as between the atoms. Most metals' empty p shells aren't projected on, so their neighbours' counts and shares take in part of that weight.", "These states are calculated without spin–orbit coupling, which would split Au 5d and In 5p."], "values": {"filled_shells": {"Rh 4d": {"electrons_per_atom": 8.6, "centre_eV": -2.05, "lower_mark_eV": -4.6, "upper_mark_eV": -0.8}, "Cu 3d": {"electrons_per_atom": 9.8, "centre_eV": -2.61, "lower_mark_eV": -4.0, "upper_mark_eV": -1.6}, "Au 5d": {"electrons_per_atom": 9.6, "centre_eV": -5.02, "lower_mark_eV": -6.1, "upper_mark_eV": -2.5}, "In 5s": {"electrons_per_atom": 1.2, "centre_eV": -6.47, "lower_mark_eV": -9.0, "upper_mark_eV": -1.6}, "In 5p": {"electrons_per_atom": 2.2, "centre_eV": -4.24, "lower_mark_eV": -7.3, "upper_mark_eV": -1.2}}, "states_at_the_fermi_level_per_eV_per_atom": 0.21, "mean_states_per_eV_per_atom_in_ranges_from_the_fermi_level": {"−1.5 to 0 eV": 0.8, "−0.3 to 0 eV": 0.26, "0 to 0.3 eV": 0.21, "0 to 1.5 eV": 0.32}, "shares_at_the_fermi_level_percent": {"Rh 4d": 41, "In 5p": 23, "In 5s": 7, "Cu 3d": 6, "Au 5d": 5, "the rest": 18}, "states_at_the_fermi_level_per_eV_per_atom_of_its_element": {"Rh 4d": 0.35, "Cu 3d": 0.055, "Au 5d": 0.043, "In 5s": 0.059, "In 5p": 0.2}}, "structure": {"cell": {"a": 3.808, "b": 3.895, "c": 4.21}, "sites": [["Rh", "1a", 0, 0, 0], ["Cu", "1d", 0.5, 0, 0.5], ["Au", "1g", 0, 0.5, 0.5], ["In", "1f", 0.5, 0.5, 0]], "relaxed_in": "r²SCAN", "starting_structure": "a calculated one from the Alexandria database"}, "ground_state": {"method": "r²SCAN", "program": "our DFT code", "energy_above_hull_meV_per_atom": 43, "magnetic_order": "none"}, "notes_on_the_results": {"notes": ["Within 1.5 eV of the Fermi level the density of states, per eV and atom and averaged over about 0.1 eV, is highest (1.49) at the lower end of that range. Within 1.5 eV of the Fermi level it is lowest (0.20) at +0.10 eV."]}, "run_times": {"this_property": ["Our DFT code, r²SCAN single point with density of states (4 atoms, 9×9×9 k-mesh, 4,624-point k-mesh for the density of states): 38 s on 4 vCPUs (AMD EPYC)."]}}